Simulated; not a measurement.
{"formula": "Zn4B6O13", "space_group": "I-43m", "property": "surface energy and band edges", "of": {"face": "(3 1 0)", "terminations": ["O (out of 3 O), with O at 0.24 Å beneath it as cut", "2 O (out of 3 O), with O at 0.24 Å beneath it as cut"]}, "method": {"name": "r²SCAN on a slab", "program": "dft"}, "notes": ["The cut shares one plane's atoms unevenly between the two sides, and a face that ends in a whole plane can have very different values.", "The slab's two sides differ, so its energy and stress are their means, and any pair of numbers is in the order of the terminations.", "The slab is bare and stoichiometric. A learned potential (PET-OMat) chose its cut.", "The remaining notes are on the crystal's structure and ground state.", "The gap in r²SCAN is typically 20 to 30% too narrow, by our tests."], "caution": "Some of these results are doubtful; see the notes after them.", "values": {"mean_surface_energy_J_per_m2": null, "ionisation_energy_eV": null, "electron_affinity_eV": null}, "structure": {"cell": {"a": 7.462}, "sites": [["Zn", "8c", 0.1527, 0.1527, 0.1527], ["B", "12d", 0.25, 0.5, 0], ["O", "2a", 0, 0, 0], ["O", "24g", 0.14, 0.14, 0.4151]], "relaxed_in": "r²SCAN", "starting_structure": "a measured one from the Crystallography Open Database", "slab": {"atoms": 184, "thickness_A": 18.9, "surface_cell": {"a": 7.46, "b": 12.38, "gamma": 107.5}}}, "ground_state": {"method": "r²SCAN", "program": "dft", "energy_above_hull_meV_per_atom": 0, "magnetic_order": "none"}, "notes_on_the_results": {"notes": ["As cut, the slab has an electric field inside, from a polar cut or from charge that passes between its sides, and it wasn't relaxed. Another termination of this face needn't have one. Such a field tilts a slab's levels, and makes its energy depend on its thickness. So its figures are unreliable, and none is given as a value.", "The cut breaks 6.8 B–O (1.47 Å) and 6.8 Zn–O (1.96 to 1.97 Å) bonds per nm², for the two new faces together."], "on_the_method": {"known_error": "None applies, since it gives no value."}}, "run_times": {"this_property": ["The learned potential PET-OMat, first guess at the structure, which DFT may not use (23 atoms): 10 s on 4 vCPUs (Intel Xeon).", "The learned potential PET-OMat, screening and relaxations of candidate slabs, 6 runs: from 92 s (at most 128 atoms, 1 face) to 5.0 min (at most 128 atoms, 5 faces) on 16 vCPUs, summing to 17 min.", "r²SCAN single point, 25 runs: from 12 s (92 atoms, 2 k-points, cell with vacuum) to 12 min (184 atoms, 40 k-points, cell with vacuum) on 16 vCPUs (AMD EPYC), summing to 63 min.", "r²SCAN single point, 7 runs: from 11 s (23 atoms, 48 k-points) to 43 s (46 atoms, 40 k-points) on 4 vCPUs (AMD EPYC), summing to 2.3 min.", "r²SCAN relaxation in a fixed cell, 4 runs (cell with vacuum): from 21 s (46 atoms, 9 k-points, 7 steps) to 98 s (92 atoms, 6 k-points, 14 steps) on 16 vCPUs (AMD EPYC), summing to 3.9 min.", "r²SCAN single point with band energies, 2 runs (cell with vacuum): 45 s (69 atoms, 16 k-points, bands at 20 k-points) and 2.2 min (138 atoms, 8 k-points, bands at 17 k-points) on 16 vCPUs (AMD EPYC).", "r²SCAN single point with band energies, 2 runs (23 atoms, bands at 1 k-point): 6 s (3×3×3 k-mesh) and 7 s (32 k-points) on 4 vCPUs (AMD EPYC).", "HSE06 single point with band energies (23 atoms, 3×3×3 k-mesh, bands at 1 k-point): 11 s on 16 vCPUs (AMD EPYC).", "HSE06 single point, 2 runs (cell with vacuum): 27 s (46 atoms, 4 k-points) and 49 s (92 atoms, 2 k-points) on 16 vCPUs (AMD EPYC).", "Together these used 24 vCPU-hours.", "These runs were for 8 cuts of its faces together."]}}